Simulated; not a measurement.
{"formula": "MnV2O4", "space_group": "Fd-3m", "property": "the elastic constants, and the bulk, shear and Young's moduli", "method": {"name": "small strains, starting from the crystal as relaxed in vdW-DF-cx", "program": "VASP 6.6.1", "run_in": "vdW-DF-cx", "as_run": ["VASP strained the relaxed crystal, in vdW-DF-cx."], "in_general": "The cell is strained slightly along each independent direction, its atoms are relaxed, and the elastic constants are read from the stresses, in the ground state's own method and magnetic order. The moduli are Hill's means for a dense polycrystal at 0 K. They say how a perfect crystal gives at first, and nothing of when it yields or breaks. Our DFT code, VASP or ABINIT gives the forces and stresses, and our own scripts fit the constants to them. Outside our DFT code they also relax the atoms, and they correct VASP's stress for its cutoff.", "caveats": ["The ground state's runs didn't search the filling of the open d or f shell, so a state of lower energy, perhaps with a gap, may have been missed."]}, "notes": ["VASP strained the relaxed crystal, in vdW-DF-cx."], "caution": "Some of these results are doubtful; see the notes after them.", "structure": {"origin_choice": 2, "cell": {"a": 8.376}, "sites": [["Mn", "8a", 0.125, 0.125, 0.125], ["V", "16d", 0.5, 0.5, 0.5], ["O", "32e", 0.2605, 0.2605, 0.2605]], "relaxed_in": "vdW-DF-cx", "starting_structure": "a measured one from the Crystallography Open Database"}, "values": {"bulk_modulus_in_GPa": 174, "shear_modulus_in_GPa": 39, "Young's_modulus_in_GPa": 110}, "notes_on_the_results": {"notes": ["Elastic constants in GPa (atoms relaxed under strains of about 2%, averaged over magnetic domains): C₁₁ = 225, C₁₂ = 149, C₄₄ = 40.4.", "A polycrystal, by Hill's mean: bulk modulus 174 GPa, shear modulus 39.4 GPa, Young's modulus 110 GPa, Poisson's ratio 0.40.", "A strain moves atoms by up to 0.07 Å, so a constant may depend on the strain's size."]}, "run_times": {"this_calculation": ["The learned potential PET-OMat, finite-difference Hessian to precondition DFT's relaxation, 5 runs (14 atoms): 8 to 10 s each on 4 vCPUs (Intel Xeon), summing to 43 s.", "VASP, vdW-DF-cx relaxation in a fixed cell for the elastic constants, 5 runs (14 atoms, 10×10×10 k-mesh, spin-polarised): from 20 min (5 steps) to 3.2 h (9 steps) on 16 vCPUs, summing to 8.4 h.", "VASP, vdW-DF-cx single point for the elastic constants (14 atoms, 10×10×10 k-mesh, spin-polarised): 12 min on 16 vCPUs (AMD EPYC).", "Together these used 138 vCPU-hours."]}}